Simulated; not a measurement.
{"formula": "LaYNi2Ge2", "space_group": "P-3m1", "property": "relaxed structure and formation energy", "method": {"name": "r²SCAN", "program": "dft", "known_error": "On alloys and other crystals with few anions or none in our tests, it missed measured formation enthalpies by 0.05 eV per atom and volumes by 1.5% on average. Its competing phases and elements may have used any of our builds. Put on one zero, their energies agreed within 0.13 meV per atom in nine of ten, but about one magnetic run in fifty ended in another state."}, "notes": ["DFT took every step of the relaxation. No distortion of lower symmetry was looked for, except any that an order of spins or orbitals brings, so the crystal may be unstable against one.", "The hull is built from a list of measured and predicted phases of these elements, in the same method. Most of those were relaxed by a learned potential and then loosely by DFT, which in a few left the potential's cell as it was.", "In our tests the cohesive energies of 22 transition metals missed by 0.4 eV per atom on average, and a compound carries its elements' errors in proportion.", "The states at the Fermi level are averaged over about 0.1 eV.", "Our list of phases has no other structure of this formula, so none was compared."], "caution": "Some of these results are doubtful; see the notes after them.", "structure": {"cell": {"a": 4.106, "c": 8.168}, "sites": [["La", "1a", 0, 0, 0], ["Y", "1b", 0, 0, 0.5], ["Ni", "2d", "1/3", "2/3", 0.2681], ["Ge", "2d", "1/3", "2/3", 0.7355]], "relaxed_in": "r²SCAN", "before_relaxation": {"source": "a calculated one from the Alexandria database", "space_group": "P-3m1", "cell": {"a": 4.154, "c": 8.056}, "sites": [["La", "1a", 0, 0, 0], ["Y", "1b", 0, 0, 0.5], ["Ni", "2d", "1/3", "2/3", 0.2716], ["Ge", "2d", "1/3", "2/3", 0.7364]]}}, "values": {"formation_energy_eV_per_atom": -0.772, "energy_above_hull_meV_per_atom": 26, "cohesive_energy_eV_per_atom": 4.96, "band_gap_eV": 0.0, "states_at_fermi_level_per_eV_per_atom": 0.89, "unenhanced_sommerfeld_coefficient_mJ_per_K2_per_mol_of_atoms": 2.1, "density_g_per_cm3": 6.83, "volume_Å3_per_atom": 19.88, "magnetic_order": "none", "dimensions_of_bonding": 3, "is_polar": false, "nearest_neighbours_Å": {"Ni–Ge": 2.37, "Y–Ni": 3.03, "La–Ge": 3.21}, "neighbours": {"La": "6 Ge at 3.21 Å and 6 Ni at 3.23 Å", "Y": "6 Ni at 3.03 Å and 6 Ge at 3.05 Å", "Ni": "3 Ge at 2.37 Å, 3 Y at 3.03 Å and 3 La at 3.23 Å", "Ge": "3 Ni at 2.37 Å, 3 Y at 3.05 Å and 3 La at 3.21 Å"}, "lowest_mixture_of_other_formulas": [{"formula": "LaNiGe", "space_group": "I4_1md", "share_of_atoms": 0.5, "formation_energy_eV_per_atom": -0.765, "structure_is_by_analogy": true}, {"formula": "YNiGe", "space_group": "Pnma", "share_of_atoms": 0.5, "formation_energy_eV_per_atom": -0.831, "structure_is_from": "the Materials Project"}], "energy_above_that_mixture_meV_per_atom": 26}, "notes_on_the_results": {"notes": ["Started from a learned potential's guess instead, DFT relaxes the crystal into another form, which isn't clearly lower.", "The formation energy is relative to double hcp La, hcp Y (ferromagnetic in r²SCAN, unlike the real metal; the moments lower that metal by about 40 meV per Y atom), ferromagnetic fcc Ni and diamond Ge.", "No lower state came from starting with parallel or opposed spins."]}, "run_times": {"relaxation_and_ground_state": ["The learned potential PET-OMat, first guess at the structure, which DFT may not use (6 atoms): 9 s on 4 vCPUs (AMD EPYC).", "r²SCAN single point, 25 runs: from 6 s (6 atoms, 450 k-points, light settings) to 24 s (12 atoms, 225 k-points, spin-polarised, light settings) on 4 vCPUs (AMD EPYC), summing to 5.5 min.", "r²SCAN single point, 6 runs (12 atoms, 250 k-points, spin-polarised, light settings): 13 to 19 s each on 16 vCPUs (AMD EPYC), summing to 1.7 min.", "r²SCAN relaxation, 4 runs (6 atoms): from 13 s (405 k-points, 5 steps) to 17 s (196 k-points, spin-polarised, 4 steps) on 4 vCPUs (AMD EPYC), summing to 63 s.", "r²SCAN relaxation (6 atoms, 882 k-points, 4 steps): 11 s on 16 vCPUs (AMD EPYC).", "r²SCAN single point with band energies (6 atoms, 450 k-points, bands at 212 k-points): 18 s on 4 vCPUs (AMD EPYC).", "Together these used 58 vCPU-minutes."]}}